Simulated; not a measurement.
{"formula": "Bi2NiMnO6", "space_group": "C2/c", "property": "surface energy and band edges", "of": {"face": "(1 1 0)", "terminations": ["O, with Ni at 0.22 Å, O at 0.44 Å and BiO2 at 0.86 Å beneath it as cut", "O, with Bi at 0.23 Å beneath it as cut"]}, "method": {"name": "r²SCAN+U (U = 2.4 eV on Ni and 1.7 eV on Mn) on a slab", "program": "dft"}, "notes": ["The cut parts a slightly buckled plane of atoms, and a face that ends in the whole plane can have very different values.", "The slab's two sides differ, so its energy and stress are their means, and any pair of numbers is in the order of the terminations.", "With a U, the d or f electrons at a face may have several states, and no other was sought.", "The slab is bare and stoichiometric. A learned potential (PET-OMat) chose its cut and starting positions, from which r²SCAN+U relaxed it, with its middle held.", "The values leave out spin–orbit coupling.", "The remaining notes are on the crystal's structure and ground state.", "In our tests on oxides, the gap in r²SCAN with a U missed measured ones by 0.5 eV on average, and was about as often too wide as too narrow.", "r²SCAN+U can choose the wrong magnetic order, or give one to a crystal that really has none."], "caution": "Some of these results are doubtful; see the notes after them.", "structure": {"cell": {"a": 9.479, "b": 5.432, "c": 9.583, "beta": 107.8}, "sites": [["Bi", "8f", 0.1324, 0.2206, 0.6248], ["Ni", "4e", 0, 0.2379, 0.25], ["Mn", "4c", 0.25, 0.25, 0], ["O", "8f", 0.0912, 0.1938, 0.0819], ["O", "8f", 0.1512, 0.0382, 0.8426], ["O", "8f", 0.1604, 0.4648, 0.3862]], "relaxed_in": "r²SCAN+U (U = 2.4 eV on Ni and 1.7 eV on Mn)", "starting_structure": "a calculated one from the Materials Project", "slab": {"atoms": 100, "thickness_A": 23.3, "surface_cell": {"a": 5.46, "b": 9.58, "gamma": 105.4}}}, "values": {"mean_surface_energy_J_per_m2": null, "ionisation_energy_eV": null, "electron_affinity_eV": null}, "ground_state": {"method": "r²SCAN+U", "program": "dft", "energy_above_hull_meV_per_atom": 15, "magnetic_order": "ferromagnetic"}, "notes_on_the_results": {"notes": ["The slab, or the cell that it's set against, may not have kept the crystal's state of spins and orbitals, since the slab has under a quarter of that cell's gap. So its figures are unreliable, and none is given as a value.", "The cut breaks 9.9 Bi–O (2.24 to 2.62 Å), 5.9 Mn–O (1.90 to 1.94 Å) and 4.0 Ni–O (2.08 Å) bonds per nm², besides 5.9 Bi–O (2.73 to 2.98 Å) contacts, for the two new faces together.", "The remaining notes are on the crystal's structure and ground state.", "The crystal's relaxation began in space group C2 with 20 atoms in the primitive cell, and ended within 0.03 Å of the higher symmetry of space group C2/c.", "The gap depends on the magnetic order: on the k-points of the final runs in r²SCAN+U, an order with opposed spins at +13.3 meV per Ni or Mn atom has a gap about 0.3 eV wider than the given order's."], "on_the_method": {"known_error": "None applies, since it gives no value."}}, "run_times": {"this_property": ["The learned potential PET-OMat, first guess at the structure, which DFT may not use (20 atoms): 10 s on 4 vCPUs (Intel Xeon).", "The learned potential PET-OMat, screening and relaxations of candidate slabs, 3 runs (at most 96 atoms): from 91 s (1 face) to 6.4 min (15 faces) on 16 vCPUs (AMD EPYC), summing to 9.9 min.", "r²SCAN+U relaxation in a fixed cell, 7 runs (spin-polarised, cell with vacuum): from 2.4 min (60 atoms, 6 k-points, 10 steps) to 8.5 min (80 atoms, 6 k-points, 7 steps) on 16 vCPUs, summing to 35 min.", "r²SCAN+U relaxation in a fixed cell (100 atoms, 6 k-points, spin-polarised, cell with vacuum, 5 steps): 9 s on one H100 GPU.", "r²SCAN+U relaxation in a fixed cell (100 atoms, 28 k-points, spin-polarised, cell with vacuum, 9 steps): 16 min on 32 vCPUs (AMD EPYC).", "r²SCAN+U single point, 3 runs (spin-polarised): from 53 s (20 atoms, 56 k-points) to 7.0 min (60 atoms, 8 k-points, cell with vacuum) on 4 vCPUs, summing to 10 min.", "r²SCAN+U single point (100 atoms, 8 k-points, spin-polarised, cell with vacuum): 7 s on one H100 GPU.", "r²SCAN+U single point, 10 runs (spin-polarised): from 18 s (20 atoms, 72 k-points) to 8.2 min (60 atoms, 60 k-points, cell with vacuum) on 16 vCPUs (AMD EPYC), summing to 35 min.", "r²SCAN+U single point (100 atoms, 60 k-points, spin-polarised, cell with vacuum): 16 min on 32 vCPUs (AMD EPYC).", "r²SCAN+U single point with band energies, 3 runs (spin-polarised, cell with vacuum): from 6.7 min (100 atoms, 8 k-points, bands at 22 k-points) to 10 min (120 atoms, 12 k-points, bands at 18 k-points) on 16 vCPUs, summing to 26 min.", "r²SCAN+U single point with band energies (20 atoms, 32 k-points, bands at 1 k-point, spin-polarised): 19 s on 4 vCPUs (Intel Xeon 6975P-C).", "HSE06 single point with band energies (20 atoms, 32 k-points, bands at 1 k-point, spin-polarised): 1.8 min on 16 vCPUs (Intel Xeon).", "HSE06 single point, unfinished (60 atoms, 6 k-points, spin-polarised, cell with vacuum): 6.3 h on 16 vCPUs (AMD EPYC).", "r²SCAN+U single point, 2 runs (spin-polarised, cell with vacuum): 85 s (60 atoms, 12 k-points) and 21 min (100 atoms, 60 k-points) on 16 vCPUs (AMD EPYC).", "r²SCAN+U single point with band energies (100 atoms, 60 k-points, bands at 22 k-points, spin-polarised, cell with vacuum): 23 min on 16 vCPUs (AMD EPYC).", "HSE06 single point, unfinished (60 atoms, 12 k-points, spin-polarised, cell with vacuum): 10 h on 16 vCPUs (AMD EPYC).", "Together these used 319 vCPU-hours and 16 s of an H100.", "These runs were for 5 cuts of its faces together."]}}